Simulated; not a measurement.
{"formula": "CuCrZrS4", "space_group": "P2/m", "property": "altermagnetism and spin splitting", "method": {"name": "r²SCAN", "program": "dft", "known_error": "Its classing of a given order agreed with a second analysis for all 137 antiferromagnets in our tests, so it is as sure as the calculated order and structure."}, "notes": ["The remaining notes are on the crystal's structure and ground state.", "r²SCAN can choose the wrong magnetic order, or give one to a crystal that really has none."], "caution": "The crystal's structure or ground state is in some doubt; see the notes after the results.", "structure": {"cell": {"a": 6.084, "b": 3.594, "c": 11.688, "beta": 91.95}, "sites": [["Cu", "1a", 0, 0, 0], ["Cu", "1h", 0.5, 0.5, 0.5], ["Cr", "2m", 0.0164, 0, 0.2579], ["Zr", "2n", 0.4967, 0.5, 0.243], ["S", "2m", 0.3175, 0, 0.1192], ["S", "2m", 0.3149, 0, 0.6281], ["S", "2n", 0.143, 0.5, 0.8632], ["S", "2n", 0.1747, 0.5, 0.3744]], "relaxed_in": "r²SCAN", "starting_structure": "a calculated one from the Materials Project"}, "values": {"is_altermagnet": false, "largest_spin_moment_within_a_sphere_μB": 2.76}, "ground_state": {"method": "r²SCAN", "program": "dft", "energy_above_hull_meV_per_atom": 85, "magnetic_order": "antiferromagnetic"}, "notes_on_the_results": {"notes": ["In the calculated order, spins are parallel out to 3.59 Å, and opposed in all of the Cr–Cr pairs at 5.67 Å and in none at 6.02 Å. The real crystal's pattern can be another.", "It isn't an altermagnet, since a translation takes one spin's atoms to the other's, which makes the two spins' bands the same at every k-point. None of the orders that were searched is one.", "The remaining notes are on the crystal's structure and ground state.", "The crystal lies 85 meV per atom above another structure of this formula, one from the Materials Project in space group Imma.", "Without a U, the gap in r²SCAN of a compound with moments on an open d shell can be several times too narrow."]}}